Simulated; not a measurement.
{"formula": "Hf4GeSi", "space_group": "I422", "property": "Bader charges", "method": {"name": "r²SCAN, with Bader's analysis of the density", "program": "our DFT code", "known_error": "In our tests on over 100 crystals, our DFT code's and VASP's mean charges of an element differed by 0.01 e in the median, and by about 0.3 e at most, in perchlorates, where our DFT code's match a calculation with all the electrons."}, "notes": ["A Bader charge is not an oxidation state: in a salt it's usually smaller, and in an alloy it also counts how the atoms share the space.", "Our own script averages the atoms' charges, and gives any maximum of the density on a bond between two like atoms of a non-metal or metalloid to those atoms.", "Electrons between the atoms, as in an electride, count as an atom's unless the density has a maximum there.", "The values leave out spin–orbit coupling."], "values": {"mean_charges_e": {"Hf": 0.82, "Ge": -1.64, "Si": -1.63}, "mean_basin_volumes_Å3": {"Hf": 17.8, "Ge": 21.0, "Si": 20.8}}, "structure": {"cell": {"a": 6.584, "c": 5.221}, "sites": [["Hf", "8j", 0.3442, 0.8442, 0.25], ["Ge", "2a", 0, 0, 0], ["Si", "2b", 0, 0, 0.5]], "relaxed_in": "r²SCAN", "starting_structure": "a calculated one from the Open Quantum Materials Database"}, "ground_state": {"method": "r²SCAN", "program": "our DFT code", "energy_above_hull_meV_per_atom": 3, "magnetic_order": "none"}, "run_times": {"this_property": ["Our DFT code, r²SCAN single point with Bader charges (6 atoms, 768 k-points): 32 s on 4 vCPUs (AMD EPYC)."]}}